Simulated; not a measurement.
{"formula": "BaCu12Si6", "space_group": "R-3m", "property": "Bader charges", "method": {"name": "r²SCAN, with Bader's analysis of the density", "program": "our DFT code", "known_error": "In our tests on over 100 crystals, our DFT code's and VASP's mean charges of an element differed by 0.01 e in the median, and by about 0.3 e at most, in perchlorates, where our DFT code's match a calculation with all the electrons."}, "notes": ["Sites are numbered by element in the order of the structure's list, and are given only where an element's atoms differ by 0.05 e or more.", "A Bader charge is not an oxidation state: in a salt it's usually smaller, and in an alloy it also counts how the atoms share the space.", "Our own script averages the atoms' charges, and gives any maximum of the density on a bond between two like atoms of a non-metal or metalloid to those atoms.", "Electrons between the atoms, as in an electride, count as an atom's unless the density has a maximum there."], "structure": {"cell": {"a": 11.28, "c": 7.62}, "sites": [["Ba", "3a", 0, 0, 0], ["Cu", "18g", 0.3265, 0, 0.5], ["Cu", "18h", 0.0939, 0.9061, 0.3666], ["Si", "18h", 0.1338, 0.8662, 0.6893]], "relaxed_in": "r²SCAN", "starting_structure": "a calculated one from the Alexandria database"}, "values": {"mean_charges_e": {"Ba": 1.3, "Cu": -0.08, "Si": -0.06}, "charges_of_unlike_sites_e": {"Cu1": -0.15, "Cu2": -0.01}, "mean_basin_volumes_Å3": {"Ba": 26.0, "Cu": 13.2, "Si": 15.9}}, "ground_state": {"method": "r²SCAN", "program": "our DFT code", "energy_above_hull_meV_per_atom": 81, "magnetic_order": "none"}, "run_times": {"this_property": ["Our DFT code, r²SCAN single point with Bader charges (19 atoms, 7×7×7 k-mesh): 35 s on 16 vCPUs (Intel Xeon)."]}}